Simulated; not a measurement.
{"formula": "Ba4AsPBr2", "space_group": "P2/m", "property": "effective masses", "method": {"name": "r²SCAN+rVV10 without spin–orbit coupling or phonons, as the bare bands' conductivity masses, averaged over each edge's carriers at 300 K", "program": "The DFT code and BoltzTraP2 26.3.1", "known_error": "We have no test on bands as narrow as its holes', whose masses depend strongly on the functional, and whose real carriers often hop as small polarons, while in our tests the electrons' masses of 12 semiconductors were 8% off HSE06's."}, "notes": ["A carrier's mass is the harmonic mean over directions.", "The distance to the next band is the least at one k-point, among the states within 0.1 eV of the edge.", "Coordinates of k are in the reciprocal axes of the conventional cell.", "The remaining notes are on the crystal's structure and ground state.", "The gap in r²SCAN+rVV10 is typically 20 to 30% too narrow, by our tests."], "caution": "Some of these results are doubtful; see the notes after them.", "structure": {"cell": {"a": 8.172, "b": 4.717, "c": 8.235, "beta": 109.32}, "sites": [["Ba", "2m", 0.2642, 0, 0.783], ["Ba", "2n", 0.2429, 0.5, 0.2185], ["As", "1a", 0, 0, 0], ["P", "1e", 0.5, 0.5, 0], ["Br", "1f", 0, 0.5, 0.5], ["Br", "1g", 0.5, 0, 0.5]], "relaxed_in": "r²SCAN+rVV10", "starting_structure": "a calculated one from the Alexandria database"}, "values": {"electron_mass_mₑ": 0.47, "electron_masses_by_direction_mₑ": {"at 9° from the normal to the ab plane": 0.46, "across that direction": 0.47}, "electron_density_of_states_mass_mₑ": 1.1, "effective_density_of_conduction_states_at_300_K_per_cm3": 2.9e+19, "conduction_bottom_at": "Γ", "distance_to_the_next_conduction_band_eV": 0.0, "hole_mass_mₑ": 3.2, "hole_masses_by_direction_mₑ": {"along b": 1.6, "at 6° from the normal to the bc plane": 4.5, "at 6° from c": 9.6}, "hole_density_of_states_mass_mₑ": 5.2, "effective_density_of_valence_states_at_300_K_per_cm3": 2.9e+20, "valence_top_at": "Γ", "distance_to_the_next_valence_band_eV": 0.01}, "ground_state": {"method": "r²SCAN+rVV10", "program": "dft", "energy_above_hull_meV_per_atom": 1, "magnetic_order": "none"}, "notes_on_the_results": {"notes": ["With spin–orbit coupling the conduction bottom is at the zone-boundary point k = (0.5, 0.5, −0.5), so the electrons' masses may differ from these."]}, "run_times": {"this_property": ["r²SCAN+rVV10 single point with band energies (8 atoms, 32 k-points, bands at 52 k-points): 18 s on 4 vCPUs (Intel Xeon).", "r²SCAN+rVV10 single point with band energies, 5 runs (8 atoms, 32 k-points): from 6 s (bands at 277 k-points) to 37 s (bands at 320 k-points) on 16 vCPUs, summing to 74 s.", "BoltzTraP2, band interpolation and Boltzmann transport (8 atoms, 7 bands, 820 irreducible k-points): 23 s on 4 vCPUs (AMD EPYC).", "Together these used 22 vCPU-minutes."]}}